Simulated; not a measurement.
{"subject": "A step of wet etching: the Ge–H bond of Ge(GeH₃)₂F–H, attacked in water by HO₂⁻, as an oxidant, with 3 further water molecules", "context": "The cluster is a free molecule that stands for one site of germanium, with no lattice to hold it. The etchant is met in the SC-1 clean. Clusters and etchants are crossed systematically, so this needn't be a workable etch, and one step's rate isn't a film's etch rate.", "cluster_smiles": "[F][Ge:1]([GeH3])([GeH3])[H:2]", "etchant_smiles": "[O-:3][OH:4]", "numbered_atoms": "1 is the centre, 2 leaves it, and 3 or an atom like it attacks, and parts from 4. Protons on N, O, S and halogens are free to move, so the names are of the starting forms.", "total_charge": -1, "method": {"search": "A learned potential (OrbMol-v2), with a correction for the solvent that we fitted to DFT, searched at random for the complexes, intermediates and saddles, with protons passing directly or by way of the other molecules. It kept only paths on which the named etchant breaks the named bond, though a water may bind the centre too, and which leave the cluster's other bonds whole. So an attack by another of the molecules, on another bond or on a capping group may be faster. Most of that search ran on a quicker network that we taught to copy the potential, which then refined the lowest. All structures are closed shells, so no path by way of radicals, or of the solid's own electrons and holes, was searched.", "structures_and_vibrations": "B3LYP-D4 in PySCF, in a C-PCM continuum of water with SMD's radii (but at least 2 Å for metals), then converged the lowest candidates, followed each saddle downhill to both its ends by relaxations in short steps, and gave the vibrations, by differences of its forces. Its basis is def2-SVP on H to F, and def2-TZVP on heavier atoms without the main groups' f functions, with diffuse functions on N, chalcogens and halogens. Every structure, vibration and energy here is from DFT or beyond. ", "energies": "Final energies are single points by PySCF, in the def2-TZVPD basis with density fitting, in SMD's continuum of water at 25 °C, with SMD18's radii for Br and I and at least 2 Å for each metal. Elements past Kr have def2's scalar-relativistic core potentials, and there is no other relativity, no spin–orbit coupling and no counterpoise correction. The second continuum is C-PCM, with 1.2 times the van der Waals radii (1.32 Å for H, and at least 2.4 Å for metals) and no surface tensions. The values in a vacuum are on the same structures. There most ions with two or more negative charges don't bind their last electrons, which only the basis holds in. CCSD(T) is a composite estimate of its basis limit in a vacuum, with ωB97M-V's solvation energy added: Hartree–Fock in quadruple zeta, MP2's correlation extrapolated from triple and quadruple zeta (both by PySCF), and Psi4's DLPNO-CCSD(T) less its local MP2 in triple zeta, with its normal cut-offs, but for a tight one on pairs and looser ones on triples. The bases are jun-cc-pV(n+d)Z for H, B to F and Al to Cl, cc-pwCVnZ for the d block, and aug-cc-pwCVnZ less its highest diffuse shell for the heavier p block, with core potentials from Cu on. The d block's outer cores and the heavier p block's d shells are correlated, and other cores are frozen. On 14 small reactions of ours, the local approximation was 0.014 eV (0.6% of their mean size) from canonical CCSD(T) on average, and at most 0.04 eV (3%), and bound every complex a little too weakly.", "charges_and_bond_orders": "Charges, Wiberg's bond orders (both in intrinsic atomic orbitals) and frontier levels are ωB97M-V's in SMD. Atoms are numbered by their lines in that point's own structure, and angles are in degrees.", "free_energies": "A free energy adds to each method's energy the zero-point and thermal terms of a rigid rotor and harmonic oscillator, with Grimme's free-rotor entropy for soft modes, at 1 mol/L. Each state is the lowest arrangement that was found for it, with no symmetry number or entropy of conformers, so values are for one bond. Changes of conformer and of hydrogen bonds, the moves of protons away from an intermediate's centre or within the reactants' and products' complexes, and a metal's uptake of water are all taken to be fast.", "barriers_and_rates": "The barrier is the largest rise in free energy along the path, from the separate reactants, their complex, or any intermediate that is reached before that rise's top. B3LYP-D4, with estimated thermal terms, judges which minima off the path are so reached. But where such a minimum seemed deep enough to raise the barrier, and its way in lay within about 30 kJ/mol of that top, ωB97M-V at 25 °C settles it for all methods. Every method's barrier is along the path that is lowest by ωB97M-V, which needn't be its own lowest. Rates are Eyring's, with no tunnelling or recrossing. The continuum is that of pure water at 25 °C at every temperature, which is a rough stand-in for a hot or concentrated bath, and its own entropy is counted in the energy. Bringing molecules together costs a gas's entropy here, so a barrier from the separate reactants probably grows too fast with temperature, by roughly 15 kJ/mol in 100 K, and these rates give no reliable activation energy."}, "known_errors": "These calculations missed their check against measurements, in every method. On 31 measured rates of molecules in water, ωB97M-V's barriers are 13 kJ/mol (17%) off on average, which is over a hundredfold in rate. It orders 49 of 53 clearly different pairs of molecules' rates rightly, but its differences are about as far off as the measured ones are large. Against 19 etch rates of Si, Ge and their compounds, each taken as one site's barrier, it's 27 kJ/mol (30%) off, and orders only 16 of 21 clear pairs rightly, so it doesn't predict selectivities. Its 22 activation energies are 30 kJ/mol (51%) too low on average. No molecule tested an oxidation, fluoride's attack on Si, or any bond of Si or Ge but Si–O, and nothing tested HfO₂, ZrO₂, a low-k film or any III–V compound but AlN. For bonds of Ge, ωB97M-V rightly makes SiGe slower than Si in TMAH, but with a barrier 40 kJ/mol (46%) too high. That of Ge in H₂O₂ is 57 (83%) too high, which wrongly makes it slower than Si there, though it really etches far faster. In our oxidations by peroxides, ωB97M-V is on average 14 kJ/mol (about 12% of the barrier) above CCSD(T) at 100 highest saddles whose O–O is over 1.7 Å, by up to 49, but on average level with it at 292 shorter ones. So a barrier with a long O–O is probably too high, and its choice between two mechanisms with unlike O–O lengths is unreliable. The products' complex is the lowest oxidised form that was found, which may lie further steps beyond the last saddle. In our own tests, three new searches in place of the one, with an earlier and less thorough way of following them up, moved 102 barriers by 4 kJ/mol (6%) on average, 13 of them by over 10, and by at most 26. Converging and vibrating the structures again in a triple-zeta basis on every atom moved 21 smaller cases' barriers by 1.2 kJ/mol (1.4%) on average, and by at most 4. The forces leave out the grid's response. Adding it, on a finer grid, moved 34 structures' free energies by 0.3 kJ/mol on average (0.4% of a typical barrier), and by at most 3.", "separate_reactants": {"about": "The zero of every level is the cluster alone at 1 mol/L, and the etchant together with its waters at 1 mol/L, each in the continuum. The etchant's waters are arranged as in a further search, for forms with fewer hydrogen bonds, whose softer vibrations lower the free energy. ", "cluster": {"centre": "Ge2", "centre's_charge": 0.63, "centre's_neighbours": [{"atoms": "Ge2–H5", "group": "H, which leaves", "length_ang": 1.546, "bond_order": 0.94, "charge": -0.09}, {"atoms": "Ge2–F1", "group": "F", "length_ang": 1.829, "bond_order": 0.57, "charge": -0.62, "hydrogen_bonds_accepted": 0, "angle_from_the_leaving_atom": 102}, {"atoms": "Ge2–Ge3", "group": "GeH₃", "length_ang": 2.442, "bond_order": 0.97, "charge": 0.28, "angle_from_the_leaving_atom": 113}, {"atoms": "Ge2–Ge4", "group": "GeH₃", "length_ang": 2.442, "bond_order": 0.97, "charge": 0.28, "angle_from_the_leaving_atom": 113}], "highest_filled_eV": -9.342, "lowest_empty_eV": 1.012}, "etchant_with_its_waters": {"molecules": "HO₂⁻ + 3 H₂O", "highest_filled_eV": -8.871, "imaginary_modes_counted_as_real_per_cm": ["54i"]}}, "mechanism": "oxidation in several steps", "lowest_path_found": [{"point": "the reactants' complex", "molecules": "Ge₃H₇F + HO₂⁻ + 3 H₂O", "free_energy_at_25_C_kJ_per_mol": {"ωB97M-V": 23.6, "PBE0-D3(BJ)": 27.2, "r²SCAN-D4": 24.3, "LC-ωPBE-D3(BJ)": 26.3, "ωB97M-V in C-PCM": 23.5}, "energy_without_thermal_terms_by_ωB97M-V_kJ_per_mol": -36.7, "centre": "Ge2", "centre's_charge": 0.6, "centre's_neighbours": [{"atoms": "Ge2–H5", "group": "H, which leaves", "length_ang": 1.538, "bond_order": 0.94, "charge": -0.09}, {"atoms": "Ge2–F1", "group": "F", "length_ang": 1.867, "bond_order": 0.51, "charge": -0.65, "hydrogen_bonds_accepted": 0, "angle_from_the_leaving_atom": 98}, {"atoms": "Ge2–Ge3", "group": "GeH₃", "length_ang": 2.44, "bond_order": 0.97, "charge": 0.27, "angle_from_the_leaving_atom": 117}, {"atoms": "Ge2–Ge4", "group": "GeH₃", "length_ang": 2.436, "bond_order": 0.96, "charge": 0.28, "angle_from_the_leaving_atom": 117}], "imaginary_modes_counted_as_real_per_cm": ["66i", "44i"]}, {"point": "held point 1", "what": "No lower saddle was found for this part, in which Ge2–O6 forms. In its place this is the structure relaxed with Ge2–O7 held apart, from which DFT falls to this part's other end when it's let go. But that descent doesn't close the held bond, and stops with those atoms still 2.99 Å apart.", "force_left_on_that_bond_eV_per_ang": 0.13, "free_energy_at_25_C_kJ_per_mol": {"ωB97M-V": 28.0, "PBE0-D3(BJ)": 32.1, "r²SCAN-D4": 27.6, "LC-ωPBE-D3(BJ)": 31.6, "ωB97M-V in C-PCM": 33.4}, "energy_without_thermal_terms_by_ωB97M-V_kJ_per_mol": -35.3, "centre": "Ge2", "centre's_charge": 0.61, "centre's_neighbours": [{"atoms": "Ge2–H5", "group": "H, which leaves", "length_ang": 1.545, "bond_order": 0.94, "charge": -0.09}, {"atoms": "Ge2–F1", "group": "F", "length_ang": 1.841, "bond_order": 0.55, "charge": -0.62, "hydrogen_bonds_accepted": 0, "angle_from_the_leaving_atom": 100}, {"atoms": "Ge2–Ge3", "group": "GeH₃", "length_ang": 2.441, "bond_order": 0.97, "charge": 0.27, "angle_from_the_leaving_atom": 114}, {"atoms": "Ge2–Ge4", "group": "GeH₃", "length_ang": 2.441, "bond_order": 0.97, "charge": 0.28, "angle_from_the_leaving_atom": 113}, {"atoms": "Ge2–O7", "group": "OH(O)", "length_ang": 4.256, "bond_order": 0, "charge": -0.5, "hydrogen_bonds_accepted": 0, "angle_from_the_leaving_atom": 79}]}, {"point": "intermediate 1", "what": "an adduct", "molecules": "Ge₃H₈O₂F⁻ + 3 H₂O", "free_energy_at_25_C_kJ_per_mol": {"ωB97M-V": 0.1, "PBE0-D3(BJ)": 7.1, "r²SCAN-D4": -0.4, "LC-ωPBE-D3(BJ)": 5.9, "ωB97M-V in C-PCM": -9.7}, "energy_without_thermal_terms_by_ωB97M-V_kJ_per_mol": -76.5, "centre": "Ge2", "centre's_charge": 0.59, "centre's_neighbours": [{"atoms": "Ge2–H5", "group": "H, which leaves", "length_ang": 1.542, "bond_order": 0.92, "charge": -0.1}, {"atoms": "Ge2–F1", "group": "F", "length_ang": 2.089, "bond_order": 0.29, "charge": -0.69, "hydrogen_bonds_accepted": 1, "angle_from_the_leaving_atom": 87}, {"atoms": "Ge2–Ge3", "group": "GeH₃", "length_ang": 2.436, "bond_order": 0.96, "charge": 0.26, "angle_from_the_leaving_atom": 119}, {"atoms": "Ge2–Ge4", "group": "GeH₃", "length_ang": 2.439, "bond_order": 0.96, "charge": 0.24, "angle_from_the_leaving_atom": 121}, {"atoms": "Ge2–O6", "group": "O(O)", "length_ang": 2.023, "bond_order": 0.45, "charge": -0.53, "hydrogen_bonds_accepted": 1, "angle_from_the_leaving_atom": 85}]}, {"point": "saddle 1", "what": "Between the two ends of its descents, H5–O7 forms, Ge2–H5 breaks, O6–O7 breaks and H21 moves from O10 to O6.", "unstable_mode_per_cm": "820i", "that_mode_mostly_changes": ["H5–O7"], "free_energy_at_25_C_kJ_per_mol": {"ωB97M-V": 121.4, "PBE0-D3(BJ)": 103.7, "r²SCAN-D4": 68.7, "LC-ωPBE-D3(BJ)": 148.1, "ωB97M-V in C-PCM": 113.6}, "energy_without_thermal_terms_by_ωB97M-V_kJ_per_mol": 54.1, "centre": "Ge2", "centre's_charge": 0.77, "centre's_neighbours": [{"atoms": "Ge2–H5", "group": "H, which leaves", "length_ang": 1.698, "bond_order": 0.55, "charge": -0.1}, {"atoms": "Ge2–F1", "group": "F", "length_ang": 1.92, "bond_order": 0.42, "charge": -0.63, "hydrogen_bonds_accepted": 1, "angle_from_the_leaving_atom": 148}, {"atoms": "Ge2–Ge3", "group": "GeH₃", "length_ang": 2.45, "bond_order": 0.93, "charge": 0.24, "angle_from_the_leaving_atom": 100}, {"atoms": "Ge2–Ge4", "group": "GeH₃", "length_ang": 2.447, "bond_order": 0.93, "charge": 0.24, "angle_from_the_leaving_atom": 101}, {"atoms": "Ge2–O7", "group": "O(O)", "length_ang": 1.878, "bond_order": 0.64, "charge": -0.56, "hydrogen_bonds_accepted": 0, "angle_from_the_leaving_atom": 55}], "other_changing_bonds": [{"atoms": "H5–O7", "length_ang": 1.66, "bond_order": 0.25}, {"atoms": "O6–O7", "length_ang": 1.747, "bond_order": 0.66}]}, {"point": "the products' complex", "molecules": "Ge₃H₈O₂F⁻ + 3 H₂O", "free_energy_at_25_C_kJ_per_mol": {"ωB97M-V": -369.2, "PBE0-D3(BJ)": -360.2, "r²SCAN-D4": -366.3, "LC-ωPBE-D3(BJ)": -366.0, "ωB97M-V in C-PCM": -372.2}, "energy_without_thermal_terms_by_ωB97M-V_kJ_per_mol": -449.1, "centre": "Ge2", "centre's_charge": 0.96, "centre's_neighbours": [{"atoms": "Ge2–H5", "group": "H(O), which leaves", "length_ang": 2.427, "bond_order": 0, "charge": 0.39}, {"atoms": "Ge2–F1", "group": "F", "length_ang": 2.201, "bond_order": 0.24, "charge": -0.7, "hydrogen_bonds_accepted": 1}, {"atoms": "Ge2–Ge3", "group": "GeH₃", "length_ang": 2.442, "bond_order": 0.92, "charge": 0.23}, {"atoms": "Ge2–Ge4", "group": "GeH₃", "length_ang": 2.44, "bond_order": 0.93, "charge": 0.25}, {"atoms": "Ge2–O7", "group": "OH", "length_ang": 1.915, "bond_order": 0.57, "charge": -0.88, "hydrogen_bonds_accepted": 1}, {"atoms": "Ge2–O10", "group": "OH", "length_ang": 1.84, "bond_order": 0.7, "charge": -0.85, "hydrogen_bonds_accepted": 1}]}], "barrier": {"at_25_C_kJ_per_mol": {"ωB97M-V": 121.4, "PBE0-D3(BJ)": 103.7, "r²SCAN-D4": 69.1, "LC-ωPBE-D3(BJ)": 148.1, "ωB97M-V in C-PCM": 123.3}, "range_over_the_methods_kJ_per_mol": 79.0, "that_range_as_percent_of_ωB97M-V's_barrier": 65, "by_ωB97M-V_it_runs": "from the separate reactants to saddle 1", "its_parts_by_ωB97M-V_kJ_per_mol": {"energy_in_a_vacuum": 1.2, "the_continuum": 53.0, "zero_point_energy": 5.4, "thermal_enthalpy": -3.0, "minus_T_times_entropy": 64.8}, "the_same_rise_by_the_structures'_B3LYP-D4_kJ_per_mol": 108.3}, "rates": [{"celsius": 25, "barrier_by_ωB97M-V_kJ_per_mol": 121.4, "log10_of_the_rate_per_second_with_1_mol_per_L_of_etchant": {"ωB97M-V": -8.5, "PBE0-D3(BJ)": -5.4, "r²SCAN-D4": 0.7, "LC-ωPBE-D3(BJ)": -13.2, "ωB97M-V in C-PCM": -8.8}, "log10_of_the_dilute_rate_constant_from_the_separate_reactants_by_ωB97M-V_L_per_mol_s": -8.5}, {"celsius": 80, "barrier_by_ωB97M-V_kJ_per_mol": 132.8, "log10_of_the_rate_per_second_with_1_mol_per_L_of_etchant": {"ωB97M-V": -6.8, "PBE0-D3(BJ)": -4.2, "r²SCAN-D4": 1.0, "LC-ωPBE-D3(BJ)": -10.7, "ωB97M-V in C-PCM": -5.6}}], "net_reaction": {"about": "That bond's reaction with the neutral reagent, between separate molecules in the continuum with no explicit water, each at 1 mol/L but for water, which is pure. The path's own products may differ from these, as by taking up water. Against eight measured equilibria, ωB97M-V's net reactions are 28 kJ/mol (109%) too favourable for the four in which HF replaces a borate's OH, and 6 (47%) off on average for the rest.", "smiles": "OO + [F][GeH]([GeH3])[GeH3] >> O + [OH][Ge]([F])([GeH3])[GeH3]", "free_energy_at_25_C_kJ_per_mol": {"ωB97M-V": -375.9, "PBE0-D3(BJ)": -370.6, "r²SCAN-D4": -373.7, "LC-ωPBE-D3(BJ)": -375.7, "CCSD(T)": -385.6, "ωB97M-V in C-PCM": -368.6}, "energy_without_thermal_terms_by_ωB97M-V_kJ_per_mol": -394.2}, "other_saddles_or_held_points": {"about": "These are the structures' own B3LYP-D4 energies, with no thermal terms, above the reactants' complex. None is on the paths above.", "list": [{"between": ["the reactants' complex", "an adduct"], "is_a_saddle": false, "energy_kJ_per_mol": 5.7, "changing_bonds_ang": ["Ge–O 3.46"]}, {"between": ["the reactants' complex", "the products' complex"], "is_a_saddle": true, "energy_kJ_per_mol": 85.0, "changing_bonds_ang": ["Ge–H 1.68", "Ge–O 2.81", "H–O 1.26", "O–O 1.78"]}, {"between": ["the products' complex", "an adduct"], "is_a_saddle": true, "energy_kJ_per_mol": 87.2, "changing_bonds_ang": ["Ge–H 1.64", "Ge–O 2.61", "H–O 1.34", "O–O 1.76"]}]}, "starts_in_the_search": 7436, "series": ["Ge–H, with F or GeH₃ on the centre, in which what changes is the number of GeH₃ groups on the centre", "MF–H with two M′H₃ groups, in which what changes is the elements M and M′", "Ge(GeH₃)₂F–H with each etchant"], "structures_ang": {"the separate cluster": ["F 1.054 2.004 -0.626", "Ge 0.324 0.703 0.434", "Ge -2.019 0.605 -0.248", "Ge 1.699 -1.270 0.008", "H 0.530 1.302 1.844", "H -2.104 0.180 -1.725", "H -2.745 -0.435 0.626", "H -2.685 1.982 -0.069", "H 3.180 -0.958 0.292", "H 1.537 -1.699 -1.462", "H 1.228 -2.412 0.928"], "the reactants' complex": ["F -3.449 -0.521 -0.936", "Ge -1.667 -0.097 -0.576", "Ge -1.992 2.147 0.326", "Ge -0.666 -0.360 -2.781", "H -1.385 -1.213 0.445", "O 1.380 -0.542 1.005", "O 0.875 0.284 -0.086", "O 1.212 -2.933 -0.143", "O -0.189 0.127 3.021", "O 3.986 -0.164 0.968", "H -0.642 2.853 0.554", "H -2.758 2.081 1.663", "H -2.824 2.972 -0.676", "H -1.770 -0.563 -3.840", "H 0.277 -1.579 -2.812", "H 0.144 0.899 -3.144", "H 0.989 1.192 0.244", "H 1.267 -2.032 0.299", "H 0.765 -2.757 -0.984", "H -1.090 0.039 2.676", "H 0.401 -0.147 2.252", "H 4.150 0.608 1.529", "H 2.987 -0.293 0.995"], "held point 1": ["F 0.750 -3.538 1.267", "Ge 0.506 -1.749 0.907", "Ge -1.714 -1.742 -0.108", "Ge 2.497 -1.219 -0.402", "H 0.554 -1.169 2.338", "O -0.015 1.327 0.118", "O 0.982 2.404 0.108", "O -0.924 1.389 2.597", "O -0.124 0.657 -2.440", "O -2.194 2.756 -0.481", "H -2.346 -0.344 -0.070", "H -2.599 -2.724 0.689", "H -1.615 -2.231 -1.564", "H 3.623 -2.193 0.002", "H 2.215 -1.382 -1.908", "H 2.971 0.221 -0.130", "H 1.821 1.911 0.123", "H -0.561 1.334 1.660", "H -0.582 0.595 3.033", "H -0.061 0.869 -1.459", "H 0.464 -0.102 -2.566", "H -1.382 2.209 -0.269", "H -2.265 2.721 -1.446"], "intermediate 1": ["F -1.929 -0.783 -1.062", "Ge -0.370 0.526 -0.591", "Ge -1.715 2.331 -1.522", "Ge -0.716 -0.147 1.728", "H 0.503 -0.319 -1.541", "O 1.311 1.609 -0.284", "O 1.092 2.663 0.689", "O 2.819 -0.292 0.907", "O 1.950 -2.780 -0.145", "O -0.761 -3.124 -0.898", "H -0.990 3.693 -1.431", "H -3.055 2.453 -0.766", "H -2.035 2.059 -3.008", "H -0.635 -1.682 1.868", "H 0.307 0.472 2.704", "H -2.128 0.285 2.185", "H 0.796 3.406 0.133", "H 2.303 0.454 0.498", "H 2.552 -0.287 1.839", "H 0.995 -2.789 -0.372", "H 2.147 -1.883 0.202", "H -1.250 -2.261 -0.957", "H -1.192 -3.603 -0.175"], "saddle 1": ["F 1.319 -1.057 -0.325", "Ge -0.172 -0.465 -1.381", "Ge -1.904 -1.519 -0.005", "Ge 0.610 -1.574 -3.417", "H -1.057 0.834 -2.023", "O 1.607 1.881 -0.175", "O 0.239 1.349 -1.122", "O 1.305 -1.095 2.398", "O -0.766 0.659 3.083", "O 0.151 2.876 1.801", "H -1.348 -2.675 0.851", "H -3.004 -2.079 -0.934", "H -2.566 -0.484 0.931", "H 1.102 -3.006 -3.121", "H 1.778 -0.776 -4.036", "H -0.529 -1.651 -4.456", "H 1.887 2.585 -0.782", "H 1.311 -1.073 1.417", "H 0.567 -0.496 2.651", "H -0.464 1.484 2.621", "H 0.735 2.538 1.057", "H -1.544 0.367 2.581", "H 0.743 3.377 2.382"], "the products' complex": ["F 1.383 0.074 1.763", "Ge -0.220 -0.471 0.356", "Ge 1.054 0.900 -1.212", "Ge 0.374 -2.742 1.022", "H -1.728 -1.571 -1.195", "O -2.646 1.317 -2.070", "O -1.831 -0.792 -0.628", "O 3.873 -0.434 1.209", "O -2.307 2.739 0.347", "O -1.196 0.499 1.578", "H 1.224 2.326 -0.648", "H 0.364 0.999 -2.592", "H 2.459 0.296 -1.426", "H 0.192 -2.899 2.546", "H 1.848 -3.033 0.674", "H -0.511 -3.793 0.313", "H 2.917 -0.243 1.415", "H -2.462 2.359 -0.545", "H 3.928 -0.344 0.246", "H -2.341 0.501 -1.581", "H -1.907 1.535 -2.658", "H -0.554 0.793 2.245", "H -1.912 1.984 0.841"]}, "run_times": ["search by a learned potential (OrbMol-v2) plus a model of solvation, 4 runs (11 to 23 atoms): 44 to 1,297 s each on 16 vCPUs (AMD EPYC).", "convergence of saddles, with the descents to their ends, by B3LYP-D4 in C-PCM water, in PySCF, 5 runs (23 atoms): 469 to 1,595 s each on 8 vCPUs (AMD EPYC, Intel Xeon).", "relaxation of the lowest candidates by B3LYP-D4 in C-PCM water, in PySCF, 3 runs (23 atoms): 337 to 479 s each on 8 vCPUs (AMD EPYC, Intel Xeon).", "vibrations by B3LYP-D4 in C-PCM water, in PySCF, 6 runs (12 to 23 atoms): 124 to 903 s each on 16 vCPUs (AMD EPYC, Intel Xeon).", "def2-TZVPD single points in PySCF, in four functionals in SMD water, and in ωB97M-V also in C-PCM and a vacuum, 12 runs (3 to 23 atoms): 18 to 1,106 s each on 4 vCPUs (AMD EPYC, Intel Xeon).", "relaxation of the lowest candidates by B3LYP-D4 in C-PCM water, in PySCF, 5 runs (3 to 12 atoms): 17 to 145 s each on 4 vCPUs (AMD EPYC).", "vibrations by B3LYP-D4 in C-PCM water, in PySCF, 4 runs (3 to 12 atoms): 7 to 311 s each on 4 vCPUs (AMD EPYC).", "search by a learned potential (OrbMol-v2) plus a model of solvation, 2 runs (3 to 4 atoms): 10 to 60 s each on 4 vCPUs (AMD EPYC)."]}